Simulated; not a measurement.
{"formula": "La5Y3P8", "space_group": "R-3m", "property": "plasma frequency and Fermi velocity", "method": {"name": "r²SCAN+rVV10", "program": "The DFT code and BoltzTraP2 26.3.1", "known_error": "In our tests on 28 metals, its plasma frequencies missed the measured ones by 13% in the median and were mostly too high, most of all in the magnets Fe and FeSn, at 1.7 and 2.6 times the measured."}, "notes": ["BoltzTraP2 interpolated the bands from 8672 irreducible k-points. The sums over the Fermi surface are at 300 K, without spin–orbit coupling. The plasma frequency is Drude's, unscreened. All electrons are taken to have one mean free path λ, which isn't calculated. Correlations that make electrons heavier are left out."], "caution": "Some of these results are doubtful; see the notes after them.", "values": {"plasma_frequency_eV": 0.65, "rms_fermi_velocity_1e5_m_per_s": 3.01, "resistivity_times_mean_free_path_1e-16_ohm_m2": 394, "lowest_plasma_frequency_eV": 0.64, "highest_plasma_frequency_eV": 0.65, "resistivity_times_mean_free_path_along_best_axis_1e-16_ohm_m2": 391, "resistivity_times_mean_free_path_along_worst_axis_1e-16_ohm_m2": 400}, "structure": {"cell": {"a": 8.359, "c": 20.46}, "sites": [["La", "3a", 0, 0, 0], ["La", "3b", 0, 0, 0.5], ["La", "9d", 0.5, 0, 0.5], ["Y", "9e", 0.5, 0, 0], ["P", "6c", 0, 0, 0.2544], ["P", "18h", 0.1635, 0.8365, 0.5865]], "relaxed_in": "r²SCAN+rVV10", "starting_structure": "a calculated one from the Alexandria database"}, "ground_state": {"method": "r²SCAN+rVV10", "program": "dft", "energy_above_hull_meV_per_atom": 21, "magnetic_order": "none"}, "notes_on_the_results": {"notes": ["The plasma frequency is 0.65 eV in the ab plane and 0.64 along c, with a root mean square of 0.65. On their own k-mesh, these sums have 0.046 states per eV and atom at the Fermi level.", "The resistivity times λ is 391 × 10⁻¹⁶ Ω m² in the ab plane and 400 along c, with a harmonic mean of 394.", "In this method it has few carriers, whose number rests on a slight overlap of the bands, so these figures are only rough.", "The remaining notes are on the crystal's structure and ground state.", "The ground state's bands, in r²SCAN+rVV10, touch or overlap only slightly, and that functional can close a real gap."]}, "run_times": {"this_property": ["r²SCAN+rVV10 single point with band energies, 20 runs (16 atoms, 4×4×4 k-mesh): from 9 s (bands at 32 k-points) to 1.7 min (bands at 1,445 k-points) on 16 vCPUs (AMD EPYC), summing to 19 min.", "BoltzTraP2, band interpolation and Boltzmann transport, 6 runs (16 atoms, 9 bands): from 2 s (32 irreducible k-points) to 83 s (3,009 irreducible k-points) on 4 vCPUs (AMD EPYC), summing to 1.7 min.", "BoltzTraP2, band interpolation and Boltzmann transport (16 atoms, 9 bands, 8,672 irreducible k-points): 5.4 min on 32 vCPUs (AMD EPYC).", "Together these used 8.0 vCPU-hours."]}}